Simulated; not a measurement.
{"kind": "the pinning of a ferroelectric domain wall by a point defect", "material": "GaN", "phase": "wurtzite (P6₃mc), whose non-polar parent has flat hexagonal layers. That phase is assumed, and needn't be the stable one, nor switch in practice", "condition": "on its own relaxed lattice", "wall": "180° wall on (10-10), the zigzag inversion boundary IDB*", "defect": "Lu in place of Ga, neutral", "site": "at (0.333, 0.667, 0) of the non-polar parent's cell", "method": "Plane-wave PAW DFT at 0 K, with no applied field and no zero-point energy, in our DFT code, whose builds are named with the runs below. The main method is r²SCAN+rVV10, on whose forces the structures were relaxed. The periodic cell has 216 sites and two walls, and is 25 Å long. Its vectors are held at the clean cell's, midway through a step. The defect repeats every 9.5 Å along the wall, one to 99 Å², and every energy is for that area. One wall was put at 4 places, 2.8 Å apart. At each, the defect began on its own site, wherever the switching had carried that, and its diffusion wasn't searched. Deep in a domain the defect lies 7.3 Å or more from either wall. Each time DFT relaxed it, the learned potential PET-MAD then relaxed 11 shaken copies, and DFT tried the lowest other forms that it found, and those from the wall's other places, if any. A wall's stated distance leaves out any slide or lean of under a fifth of a step. At its lowest place, the host's moves and any empty site count from a clean cell whose wall lies only about there, which can shift them by 0.1 Å or more. A climbing elastic band joins each place to the next. It began on the clean wall's path, and on another too where PET-MAD found a lower one from other orders of the moving rows. The wall was held flat, so that all the rows of atoms in one plane reverse together, and PET-MAD proposed the band's steps. A wall that moves row by row meets lower barriers. The values in r²SCAN, PBEsol, LDA and HSE06 are single points on the main method's structures, stretched to each one's own lattice, which tend to agree better than separate relaxations would. Our DFT code's energies are on a shifted 2×2×1 k-mesh, at a cutoff of 540 eV (510 in HSE06). Its search for lower electronic states was on for each of those points, which were closed shells, without spin.", "numerical_checks": "For 55 cases in AlN, GaN and ZnO, a cell of 1.5 or 2 times the area, with longer columns, changed 54 bindings by 0.012 eV on average (7% of their mean size, and 0.15 eV at most, though some under 0.04 eV rose by half or more), and one by 0.22 eV, or 46% (GaN's N vacancy with a charge of +3, which took another form in the wider cell). But the barrier through the defect, less the clean wall's, fell in 46 of the 47 that have one, on average by about 100% of its mean size, and in nine enough to change its sign. For three defects in PbTiO₃, at 2.25 times the area, those two changes were 27% and 87%. For six at HfO₂'s Pbca wall, at twice the area, they were 7% and 104%, and for a charged vacancy the second changed sign. At another of HfO₂'s (010) walls three bindings fell by 8 to 38%, most for a charged vacancy that had held the wall partway through a step. So barriers, and such bindings, hold only for the cell that is named. Other walls of fluorites, and the niobates, hadn't been compared so. In 16 cases VASP's bindings on the same structures differed by 4% on average. Three times as many shaken copies changed none of 15 defects in AlN, HfO₂ and PbTiO₃ by over 1 meV, but shakes can miss a lower form altogether. Only fluorites can have had such starts, and the method says if they did. ", "series": ["The 180° wall on (10-10), the zigzag inversion boundary IDB*, in GaN, on its own relaxed lattice, with a defect at (0.333, 0.667, 0) of the non-polar parent's cell, in a supercell of 216 sites, changing the defect"], "lab_check": "No measured barrier or binding energy was found, nor any directly measured wall energy, so those are unchecked. The main method met five of six marks on walls' structure and gap, which were set beforehand. At GaN's (10-10) wall one domain's Ga layers lie 7.5 pm along c from the other's N layers, against a measured 8 ± 1 (7% less), and the wall expands by 4.7 pm, against 0 ± 4, which is the miss (1.7% of the planes' spacing; Labat et al., doi:10.1021/acsnano.5b03857). That plane is lower than (11-20), as is seen. The gap there is unchanged within 0.4%, where luminescence suggests a fall of 0.55% (arXiv:1607.04036). That met its mark only barely, so small changes of a gap shouldn't be trusted. In GaN with 31% Sc, the steps between facing columns are 2% larger for the metals, and 15% smaller for N, than those imaged in a film that its authors modelled at that share (arXiv:2312.08645).", "frame": "The wall lies in the xy plane, with the domain A above it and B below, and a step moves it upwards, so that B grows. From the non-polar parent, A's cations are shifted against its anions towards +x, and B's towards −x, and at a 90° wall both towards +z as well. A row is a line of atoms along x.", "meanings": "The binding energy is how far the lowest of the wall's places lies below the defect deep in the domain that it prefers. It's about zero or negative for a defect that repels the wall. The highest climb is the largest rise from any place to a later one as the wall passes, where steps beyond those calculated are taken to have the clean barrier.", "binding_energy_eV": {"r²SCAN+rVV10": 0.096, "r²SCAN": 0.086, "PBEsol": 0.091, "LDA": 0.106, "HSE06": 0.096}, "energy_deep_in_B_less_that_deep_in_A_eV": {"r²SCAN+rVV10": 0.0, "r²SCAN": 0.0, "PBEsol": 0.0, "LDA": 0.0, "HSE06": 0.0}, "clean_wall's_barrier_eV": {"r²SCAN+rVV10": 3.439, "r²SCAN": 3.418, "PBEsol": 3.305, "LDA": 3.459, "HSE06": 3.425}, "barrier_of_the_step_through_the_defect_upwards_and_downwards_eV": {"r²SCAN+rVV10": [3.501, 3.352], "r²SCAN": [3.486, 3.348], "PBEsol": [3.333, 3.197], "LDA": [3.485, 3.329], "HSE06": [3.517, 3.366]}, "highest_climb_to_pass_the_defect_upwards_and_downwards_eV": {"r²SCAN+rVV10": [3.555, 3.535], "r²SCAN": [3.521, 3.504], "PBEsol": [3.413, 3.396], "LDA": [3.583, 3.565], "HSE06": [3.54, 3.521]}, "agreement": "The methods agree on the sign of the defect's binding energy to the wall, and span 19% of the largest value. The methods disagree on the sign of the barrier of the step through the defect, as the mean of its two directions, less the clean wall's, and span 133% of the largest value. The methods agree on the sign of the highest climb to pass the defect, in the harder direction, less the clean wall's barrier, and span 18% of the largest value.", "as_the_wall_passes": {"states": ["defect deep in A", "wall 3.7 Å below the defect", "top of band 1", "wall 0.9 Å below the defect", "top of band 2", "wall 1.8 Å above the defect", "top of band 3", "wall 4.6 Å above the defect", "defect deep in B"], "energies_eV": {"r²SCAN+rVV10": [0.0, -0.019, 3.43, -0.096, 3.405, 0.053, 3.458, 0.005, 0.0], "r²SCAN": [0.0, -0.02, 3.405, -0.086, 3.4, 0.052, 3.436, 0.005, 0.0], "PBEsol": [0.0, -0.018, 3.29, -0.091, 3.242, 0.045, 3.322, 0.004, 0.0], "LDA": [0.0, -0.019, 3.45, -0.106, 3.379, 0.05, 3.477, 0.004, 0.0], "HSE06": [0.0, -0.019, 3.406, -0.096, 3.422, 0.056, 3.444, 0.005, 0.0]}}, "in_r²SCAN+rVV10": {"clean_wall_energy_mJ_per_m2": 343, "single_domain": {"lattice_Å": {"a": 3.177, "c": 5.174}, "change_of_polarisation_as_the_wall_passes_by_Berry_phases_µC_per_cm2": 268.4}, "deep_in_A": {"Lu in place of Ga": {"distances_to_the_nearest_counter_ions_Å": [2.12, 2.12, 2.13, 2.14, 3.13], "Bader_charge": 1.95}, "furthest_move_of_a_host_atom": "N, by 0.21 Å"}, "deep_in_B": {"Lu in place of Ga": {"distances_to_the_nearest_counter_ions_Å": [2.12, 2.12, 2.13, 2.14, 3.13], "Bader_charge": 1.95}, "furthest_move_of_a_host_atom": "N, by 0.21 Å"}, "at_the_lowest_of_the_wall's_places": {"Lu in place of Ga": {"distances_to_the_nearest_counter_ions_Å": [2.12, 2.12, 2.13, 2.2, 2.94], "Bader_charge": 1.96}, "furthest_move_of_a_host_atom": "N, by 0.23 Å"}}, "from_the_last_filled_level_to_the_first_empty_one_on_the_k-mesh_deep_in_A_deep_in_B_and_at_the_lowest_place_eV": {"r²SCAN+rVV10": [3.3, 3.3, 3.29], "HSE06": [4.13, 4.13, 4.12], "with_the_walls_and_no_defect": {"r²SCAN+rVV10": 3.28, "HSE06": 4.11}}, "structure_in_r²SCAN+rVV10": {"about": "The atoms within 3.9 Å of the defect at the lowest of the wall's places, in Å from it.", "atoms": ["Lu 0.000 0.000 0.000", "N -0.528 -1.762 1.048", "N -0.528 1.762 1.048", "N 0.127 0.000 -2.125", "N 2.196 0.000 -0.005", "Ga 2.086 0.000 -1.950", "N -2.937 0.000 0.033", "Ga -2.442 -1.644 0.962", "Ga -2.442 1.644 0.962", "Ga 0.167 -3.211 0.050", "Ga 0.166 3.211 0.050", "Ga 0.181 1.624 2.819", "Ga 0.181 -1.624 2.819", "Ga 2.778 1.584 0.907", "Ga 2.778 -1.584 0.907", "Ga -0.526 -1.615 -2.866", "Ga -0.526 1.616 -2.866", "Ga -3.077 0.000 -1.927", "N 0.099 -3.171 -1.907", "N 0.099 3.171 -1.907", "N -0.460 0.000 3.687", "N 2.131 -1.591 2.758", "N 2.131 1.591 2.758", "N 2.148 -3.177 0.028", "N 2.148 3.177 0.028"]}, "run_times": ["r²SCAN+rVV10 relaxation of the unit cell in our DFT code, with starts or steps proposed by the learned potential PET-MAD, and its Berry phases (4 atoms): 25 s on 8 vCPUs (AMD EPYC).", "r²SCAN+rVV10 relaxations and elastic bands of a clean wall in our DFT code, with starts or steps proposed by the learned potential PET-MAD (36 atoms): 317 s on 8 vCPUs (AMD EPYC).", "r²SCAN+rVV10 single points in our DFT code, with a search for lower electronic states (36 atoms): 57 s on 8 vCPUs (AMD EPYC).", "r²SCAN+rVV10 relaxations and elastic bands of the clean wall in the defect's cell, in our DFT code, with starts or steps proposed by the learned potential PET-MAD (216 atoms): 1,372 s on 32 vCPUs (AMD EPYC).", "r²SCAN+rVV10 relaxations of the defect with the wall at one place, in our DFT code, with starts or steps proposed by the learned potential PET-MAD, 6 runs (216 atoms): 139 to 263 s each on 16 vCPUs (AMD EPYC).", "r²SCAN+rVV10 relaxations in our DFT code, where the defect's forms at the wall's places differed, from each other's: 7 s on 16 vCPUs (AMD EPYC).", "r²SCAN+rVV10 elastic bands of one step of the wall, in our DFT code, with starts or steps proposed by the learned potential PET-MAD, 3 runs (216 atoms): 967 to 1,216 s each on 16 vCPUs (AMD EPYC).", "r²SCAN+rVV10 single points in our DFT code, with a search for lower electronic states, 2 runs (216 atoms): 288 to 604 s each on 16 vCPUs (AMD EPYC).", "r²SCAN relaxation of the unit cell in our DFT code, with starts or steps proposed by the learned potential PET-MAD, and its Berry phases (4 atoms): 25 s on 8 vCPUs (AMD EPYC).", "r²SCAN single points in our DFT code, with a search for lower electronic states, 2 runs (216 atoms): 179 to 408 s each on 16 vCPUs (AMD EPYC).", "PBEsol relaxation of the unit cell in our DFT code, with starts or steps proposed by the learned potential PET-MAD, and its Berry phases (4 atoms): 22 s on 8 vCPUs (AMD EPYC).", "PBEsol single points in our DFT code, with a search for lower electronic states, 2 runs (216 atoms): 154 to 342 s each on 16 vCPUs (AMD EPYC).", "LDA relaxation of the unit cell in our DFT code, with starts or steps proposed by the learned potential PET-MAD, and its Berry phases (4 atoms): 28 s on 8 vCPUs (AMD EPYC).", "LDA single points in our DFT code, with a search for lower electronic states, 2 runs (216 atoms): 149 to 562 s each on 16 vCPUs (AMD EPYC, Intel Xeon).", "HSE06 relaxation of the unit cell in our DFT code, with starts or steps proposed by the learned potential PET-MAD (4 atoms): 28 s on 8 vCPUs (AMD EPYC).", "HSE06 single points in our DFT code, with a search for lower electronic states, 2 runs (216 atoms): 109 to 203 s each on one H200."]}